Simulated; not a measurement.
{"formula": "FeRh5Cu2", "space_group": "I4/mmm", "property": "magnetocrystalline anisotropy and orbital moments", "method": {"name": "r²SCAN with spin–orbit coupling, in the projected form, by second variation, summed by tetrahedra", "program": "dft", "known_error": "On 20 ferromagnetic metals in our tests, given their measured structures and orders, it had the measured easy direction for 16 and the anisotropy constant within a factor of two for 10, but another order can reverse its sign. r²SCAN has no unique form for spins that can tilt. On 60 random magnets with small cells, in the DFT code but with smearing, older PAW data and coarser k-meshes, the spin–orbit part in its multicollinear form, which we trust less, differed from the projected form's by a median of 21%, and had the other sign for 6. In the projected form, second variation came within 10% of self-consistent runs for 56 of the 58 of those that had both."}, "notes": ["In the calculated order, spins are opposed in half of the Fe–Fe pairs at 3.79 Å and in all at 5.35 Å. The real crystal's pattern can be another.", "The anisotropy is for 0 K, and includes the dipolar energy. We haven't tested the orbital moments against measurements.", "An element's sites are numbered as they come in the structure.", "The remaining notes are on the crystal's structure and ground state.", "r²SCAN puts the magnetic metals Cr, Fe and Co too low in energy beside many of their compounds, so one that has been made can seem unstable, most of all where that element is among its competing phases.", "r²SCAN can give a metal moments that are too large, or that the real one lacks, and can choose the wrong order."], "values": {"anisotropy_constant_MJ_per_m3": 0.23, "anisotropy_energy_meV_per_magnetic_atom": 0.15, "easy_axis": "a", "hard_axis": "[0 1 −0.04]", "direction_is_clear_of_the_k_point_error": true, "orbital_moments_μB": {"spins along a": {"Fe": 0.055, "Rh2": 0.009}, "spins along [0 0.61 1]": {"Fe": 0.055, "Rh2": 0.012}}}, "structure": {"cell": {"a": 3.785, "c": 14.622}, "sites": [["Fe", "2a", 0, 0, 0], ["Rh", "2b", 0, 0, 0.5], ["Rh", "8g", 0, 0.5, 0.1256], ["Cu", "4e", 0, 0, 0.2501]], "relaxed_in": "r²SCAN", "starting_structure": "a calculated one from the Alexandria database"}, "ground_state": {"method": "r²SCAN", "program": "dft", "energy_above_hull_meV_per_atom": 59, "magnetic_order": "antiferromagnetic"}, "notes_on_the_results": {"notes": ["Spin–orbit coupling is added to the collinear state by second variation. In r²SCAN the spin moments within atomic spheres are Fe ±3.31; Rh2 ±0.20 and 0.00 μB.", "The easiest direction is a. Spins along [0 0.61 1] cost 0.148 meV per magnetic atom more, and along [0 1 −0.04], the hardest, 0.296. The barrier between the first two is K = 0.227 MJ/m³, to within about 0.055 from the k-points and how they are summed. The order has less symmetry than the crystal, and this is for the domain whose spins are reversed by the shortest step along b and kept by that along a.", "In meV per magnetic atom, the energy along [0 0.61 1] less that along a is made of +0.094 from spin–orbit coupling in second variation with smearing, +0.033 from removing the smearing and +0.022 from the dipolar fields between the atoms (without a sample's shape). Half the change in each element's spin–orbit energy is Fe +0.064, Rh −0.006, Cu +0.023. That splits what two elements cause together equally between them, and would add up to the first part if second order were exact.", "Orbital moments are means over a site's atoms, projected on orthogonalised (Löwdin) atomic orbitals, in second variation, and positive where parallel to the atom's spin.", "The dipolar part is summed over the spin density of the run without spin–orbit coupling. It leaves out each atom's field on itself, taking an atom to be all the points that lie nearest to it. With touching spheres as the atoms, it would be +0.021 meV per magnetic atom, in place of +0.022.", "In its projected form, r²SCAN sees the spin density only along the direction that is being tested, so a tilt of the spins away from that direction has no exchange field.", "The finest k-mesh has 1,600 points. The directions' energies are summed on it by tetrahedra, which have no smearing but converge more slowly with the k-mesh. The density, the spin and orbital moments and the elements' shares have a Gaussian smearing of 0.1 eV. The PAW data and the cutoff, of 561 eV, are the defaults of the DFT code."]}, "run_times": {"this_property": ["r²SCAN single point (16 atoms, 200 k-points, spin-polarised): 48 s on 8 vCPUs (Intel Xeon).", "NumPy and SciPy, dipolar sum over the spin density: 5 s on 8 vCPUs (Intel Xeon).", "r²SCAN single point with force-theorem magnetic anisotropy, continued from the converged state (16 atoms, 200 k-points, 1,600-point k-mesh for the non-self-consistent bands, spin-polarised): 11 min on 8 vCPUs (Intel Xeon).", "Together these used 96 vCPU-minutes."]}}